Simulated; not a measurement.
{"formula": "Rb2Ag2TiSe4", "space_group": "C222", "property": "band gap", "method": {"name": "HSE06, without phonons or spin–orbit coupling, but for the values that name the coupling", "program": "dft", "known_error": "In our tests on nine compounds of Cu with an early transition metal, HSE06 was usually too wide, by 0.3 eV on average, and in two such oxides of Ag it was within 0.25."}, "notes": ["Coordinates of k are in the reciprocal axes of the conventional cell."], "values": {"band_gap_eV": 2.11, "gap_type": "indirect", "valence_top_at": "zone-boundary point k = (0.5, 0.5, 0.5)", "conduction_bottom_at": "zone-boundary point k = (0, 1, 0)", "least_direct_gap_eV": 2.45, "least_direct_gap_at": "zone-boundary point k = (0, 0, 0.5)", "band_gap_with_spin_orbit_eV": 2.1}, "structure": {"cell": {"a": 6.137, "b": 13.607, "c": 6.1}, "sites": [["Rb", "4k", 0.25, 0.25, 0.268], ["Ag", "2a", 0, 0, 0], ["Ag", "2c", 0.5, 0, 0.5], ["Ti", "2b", 0, 0.5, 0], ["Se", "8l", 0.2229, 0.3913, 0.7781]], "relaxed_in": "r²SCAN+rVV10", "starting_structure": "a calculated one, made by putting other elements into a structure from the Materials Project or the Crystallography Open Database and relaxing it with the learned potential PET-OMat"}, "ground_state": {"method": "r²SCAN+rVV10", "program": "dft", "energy_above_hull_meV_per_atom": 0, "band_gap_eV": 1.57, "magnetic_order": "none"}, "notes_on_the_results": {"notes": ["The gap with spin–orbit coupling is HSE06's, less the 0.01 eV that the coupling takes from the gap in r²SCAN on this structure."]}, "run_times": {"this_property": ["HSE06 single point with band energies (9 atoms, 36 k-points, bands at 6 k-points): 14 s on 16 vCPUs (AMD EPYC).", "r²SCAN single point, 2 runs (9 atoms): 14 s (36 k-points) and 27 s (144 k-points) on 4 vCPUs (Intel Xeon).", "r²SCAN single point with band energies, 3 runs (9 atoms, 36 k-points): from 16 s (bands at 7 k-points) to 41 s (bands at 63 k-points) on 4 vCPUs (Intel Xeon), summing to 83 s.", "r²SCAN+SOC single point with band energies (9 atoms, 36 k-points, with a search for the band edges over many further k-points): 64 s on 16 vCPUs (Intel Xeon).", "Together these used 29 vCPU-minutes.", "Of these, the runs added for a study of the band edges with spin–orbit coupling (methods run: r²SCAN, r²SCAN+SOC) used 25 vCPU-minutes.", "A calculation may also rest on runs that weren't added for it."]}}